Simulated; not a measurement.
{"formula": "V4WMo3", "space_group": "Pmmm", "property": "surface energy and work function", "of": {"face": "(0 0 1)", "terminations": ["VMo, with VMo at 2.16 Å and VW at 4.32 Å beneath it as cut", "VMo, with VW at 2.17 Å beneath it as cut"]}, "method": {"name": "r²SCAN on a slab", "program": "dft", "known_error": "In our r²SCAN tests, work functions were 0.2 eV too low on average and up to 0.7 (37 faces of 16 crystals), and five elements' mean surface energies within 21% of measurement; compounds' are untested."}, "notes": ["The surface stress is rough: in our test on one face of a metal, it went from 0.8 to 1.9 N/m with the mesh and the thickness.", "The cut breaks 30.2 V–Mo (2.64 to 2.65 Å), 15.1 Mo–Mo (3.06 Å) and 15.1 V–V (3.05 Å) bonds per nm², for the two new faces together.", "The slab's two sides differ, so its energy and stress are their means, and any pair of numbers is in the order of the terminations.", "The slab is bare and stoichiometric. A learned potential (PET-OMat) chose its cut and starting positions, from which r²SCAN relaxed it, with its middle held. A reconstruction may have been missed, and no other thickness was tried.", "The values leave out spin–orbit coupling."], "structure": {"cell": {"a": 3.062, "b": 4.326, "c": 8.646}, "sites": [["V", "1a", 0, 0, 0], ["V", "1c", 0, 0, 0.5], ["V", "2r", 0, 0.5, 0.2512], ["W", "1f", 0.5, 0.5, 0], ["Mo", "1h", 0.5, 0.5, 0.5], ["Mo", "2s", 0.5, 0, 0.2494]], "relaxed_in": "r²SCAN", "starting_structure": "a calculated one from the Alexandria database", "slab": {"atoms": 16, "thickness_A": 17.3, "surface_cell": {"a": 3.06, "b": 4.33, "gamma": 90.0}}}, "values": {"mean_surface_energy_J_per_m2": 2.88, "work_function_eV": [4.65, 4.67], "mean_tensile_surface_stress_averaged_over_directions_N_per_m": 4.0, "outer_atoms_move_out_from_slab_middle_A": [{"V": -0.11, "Mo": -0.01}, {"Mo": -0.01, "V": -0.09}]}, "ground_state": {"method": "r²SCAN", "program": "dft", "energy_above_hull_meV_per_atom": 3, "magnetic_order": "none"}, "run_times": {"this_property": ["The learned potential PET-OMat, first guess at the structure, which DFT may not use (8 atoms): 8 s on 4 vCPUs (AMD EPYC).", "The learned potential PET-OMat, screening and relaxations of candidate slabs, 3 runs (at most 112 atoms): from 19 s (1 face) to 2.3 min (12 faces) on 16 vCPUs (AMD EPYC), summing to 3.3 min.", "r²SCAN relaxation in a fixed cell, 4 runs (cell with vacuum): from 35 s (16 atoms, 108 k-points, 5 steps) to 97 s (24 atoms, 48 k-points, 6 steps) on 16 vCPUs (Intel Xeon), summing to 4.6 min.", "r²SCAN single point, 7 runs: from 23 s (8 atoms, 1,872 k-points) to 69 s (24 atoms, 108 k-points, cell with vacuum) on 16 vCPUs (Intel Xeon), summing to 5.7 min.", "Together these used 3.6 vCPU-hours.", "These runs were for 4 cuts of its faces together."]}}